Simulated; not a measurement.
{"formula": "Cu6GeMoS8", "space_group": "P6_3mc", "property": "electric field gradients and quadrupole couplings", "method": {"name": "r²SCAN", "program": "dft", "known_error": "In our tests on 74 crystals, 83 quadrupole couplings of various elements lay typically 10% from the measured ones, and within 25% four times in five, though small ones can be far off."}, "notes": ["The gradients are for atoms at rest. Vzz is the tensor's principal value of largest size. A coupling is the size of eQVzz/h, for the isotope's tabulated quadrupole moment Q (Stone, IAEA, INDC(NDS)-0833, 2021). A site's number counts its element's sites in the structure's order.", "The remaining notes are on the crystal's structure and ground state.", "r²SCAN puts Cu's and Ag's filled d levels too high, so such a compound's gap is typically 0.6 to 1.1 eV too narrow, and can close."], "caution": "Some of these results are doubtful; see the notes after them.", "structure": {"cell": {"a": 7.507, "c": 12.339}, "sites": [["Cu", "6c", 0.1621, 0.8379, 0], ["Cu", "6c", 0.4975, 0.5025, 0.2497], ["Ge", "2a", 0, 0, 0.2476], ["Mo", "2b", "1/3", "2/3", 0.8767], ["S", "2a", 0, 0, 0.4295], ["S", "2b", "1/3", "2/3", 0.6942], ["S", "6c", 0.1641, 0.8359, 0.1856], ["S", "6c", 0.497, 0.503, 0.9367]], "relaxed_in": "r²SCAN", "starting_structure": "a guess, made by putting other elements into another crystal's structure, and relaxing or resizing it with learned potentials"}, "values": {"sites": {"Cu1": {"Vzz_1e21_V_per_m2": 6.77, "asymmetry": 0.81, "Vzz_axis": "at right angles to c", "isotope": "63Cu", "quadrupole_coupling_size_MHz": 36.0, "highest_NQR_line_MHz": 19.8}, "Cu2": {"Vzz_1e21_V_per_m2": 6.48, "asymmetry": 0.92, "Vzz_axis": "at 36° to its shortest bond (to S)", "isotope": "63Cu", "quadrupole_coupling_size_MHz": 34.4, "highest_NQR_line_MHz": 19.5}, "Ge": {"Vzz_1e21_V_per_m2": -0.25, "asymmetry": 0.0, "isotope": "73Ge", "quadrupole_coupling_size_MHz": 1.2, "highest_NQR_line_MHz": 0.2}, "Mo": {"Vzz_1e21_V_per_m2": 0.88, "asymmetry": 0.0, "isotope": "95Mo", "quadrupole_coupling_size_MHz": 0.469, "highest_NQR_line_MHz": 0.141}, "S1": {"Vzz_1e21_V_per_m2": 13.2, "asymmetry": 0.0, "isotope": "33S", "quadrupole_coupling_size_MHz": 22.2, "highest_NQR_line_MHz": 11.1}, "S2": {"Vzz_1e21_V_per_m2": -0.68, "asymmetry": 0.0, "isotope": "33S", "quadrupole_coupling_size_MHz": 1.15, "highest_NQR_line_MHz": 0.575}, "S3": {"Vzz_1e21_V_per_m2": 12.4, "asymmetry": 0.1, "isotope": "33S", "quadrupole_coupling_size_MHz": 20.8, "highest_NQR_line_MHz": 10.4}, "S4": {"Vzz_1e21_V_per_m2": -0.96, "asymmetry": 0.28, "isotope": "33S", "quadrupole_coupling_size_MHz": 1.61, "highest_NQR_line_MHz": 0.818}}}, "ground_state": {"method": "r²SCAN", "program": "dft", "energy_above_hull_meV_per_atom": 0, "magnetic_order": "none"}, "notes_on_the_results": {"notes": ["By Löwdin's projections, Cu1's d orbitals hold 9.73 electrons, and dxy + dx²−y² − (dxz + dyz)/2 − dz² is +0.09, with z along the axis of Vzz; Cu2's d orbitals hold 9.73 electrons, and dxy + dx²−y² − (dxz + dyz)/2 − dz² is +0.09, with z along the axis of Vzz. These counts move charge from anions to cations, so they compare only between sites with like neighbours, and to about 0.03 electron. A positive imbalance makes Vzz more positive, but uneven p orbitals, which aren't counted, often outweigh it.", "Where the asymmetry is near 1, Vzz's sign and axis say little."]}, "run_times": {"this_property": ["r²SCAN single point with electric field gradients (32 atoms, 75 k-points): 54 s on 4 vCPUs (AMD EPYC).", "r²SCAN single point (32 atoms, 75 k-points): 80 s on 4 vCPUs (AMD EPYC).", "Together these used 8.9 vCPU-minutes."]}}